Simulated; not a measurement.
{"formula": "YScRh", "space_group": "Pnma", "property": "electric field gradients and quadrupole couplings", "method": {"name": "r²SCAN", "program": "dft", "known_error": "In our tests on 74 crystals, 83 quadrupole couplings of various elements lay typically 10% from the measured ones, and within 25% four times in five, though small ones can be far off."}, "notes": ["The gradients are for atoms at rest. Vzz is the tensor's principal value of largest size. A coupling is the size of eQVzz/h, for the isotope's tabulated quadrupole moment Q (Stone, IAEA, INDC(NDS)-0833, 2021)."], "caution": "Some of these results are doubtful; see the notes after them.", "values": {"sites": {"Y": {"Vzz_1e21_V_per_m2": -1.82, "asymmetry": 0.35}, "Sc": {"Vzz_1e21_V_per_m2": 0.95, "asymmetry": 0.03, "Vzz_axis": "along a (towards a neighbouring Rh)", "isotope": "45Sc", "quadrupole_coupling_size_MHz": 5.04, "highest_NQR_line_MHz": 1.08}, "Rh": {"Vzz_1e21_V_per_m2": -13.3, "asymmetry": 0.33}}}, "structure": {"cell": {"a": 7.108, "b": 4.183, "c": 8.933}, "sites": [["Y", "4c", 0.0095, 0.25, 0.1745], ["Sc", "4c", 0.1407, 0.25, 0.5648], ["Rh", "4c", 0.2617, 0.25, 0.9025]], "relaxed_in": "r²SCAN", "starting_structure": "a guess, made by putting other elements into another crystal's structure, and relaxing or resizing it with learned potentials"}, "ground_state": {"method": "r²SCAN", "program": "dft", "energy_above_hull_meV_per_atom": 0, "magnetic_order": "none"}, "notes_on_the_results": {"notes": ["Among the atoms of Sc, Vzz lies along 2 different directions.", "At Y and Rh, a coarser mesh of k-points may change the gradient by up to a quarter, or by 0.04 × 10²¹ V/m² where it is small.", "The remaining notes are on the crystal's structure and ground state.", "Learned potentials relaxed some other structures of this formula and put them higher, and DFT didn't calculate them, so one may still be lower."]}, "run_times": {"this_property": ["r²SCAN single point with electric field gradients (12 atoms, 756 k-points): 28 s on 16 vCPUs (AMD EPYC).", "r²SCAN single point with electric field gradients (12 atoms, 320 k-points): 35 s on 4 vCPUs (AMD EPYC).", "Together these used 9.8 vCPU-minutes."]}}